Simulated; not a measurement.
{"formula": "Sr2ZnTe3", "space_group": "Pnma", "property": "refractive index and optical absorption", "method": {"name": "r²SCAN+rVV10 by independent particles, moved to HSE06's gap, without excitons, local fields, phonons or spin–orbit coupling", "program": "dft", "known_error": "In our tests on 54 crystals with direct gaps over 1.2 eV, it missed the refractive index measured below the gap by 3% on average, while Abbe numbers were about a quarter too high, and absorption near the edge was often only half the measured."}, "notes": ["If p, d or f levels of Te form a band edge, spin–orbit coupling mixes them, which can brighten a weak or forbidden transition, though not one that parity forbids.", "The onsets share the error of HSE06's gap. In our tests on 150 semiconductors to which it gave 1 to 4 eV, HSE06 missed the measured gap by 0.3 eV on average, and was up to about 1 eV too narrow in ionic ones.", "The remaining notes are on the crystal's structure and ground state.", "The gap in r²SCAN+rVV10 is typically 20 to 30% too narrow, by our tests.", "With spin–orbit coupling a gap in r²SCAN+rVV10 is usually too narrow, so it needn't be nearer the real one than the gap without."], "caution": "Some of these results are doubtful; see the notes after them.", "values": {"refractive_index_at_long_wavelengths": 2.58, "electronic_permittivity": 6.66, "refractive_index_at_589_nm": 2.83, "refractive_index_at_589_nm_by_polarisation": {"along a": 2.84, "along b": 2.82, "along c": 2.84}, "birefringence_at_long_wavelengths": 0.016, "birefringence_at_589_nm": 0.021, "abbe_number": null, "onset_of_direct_absorption_at_1_per_μm_eV": 2.39, "onset_above_band_gap_eV": 0.23, "onset_of_direct_absorption_at_10_per_μm_eV": 2.98, "direct_absorption_at_589_nm_per_μm": 0, "efficiency_of_an_ideal_solar_cell_0.5_μm_thick_by_direct_absorption_percent": 12.6}, "structure": {"cell": {"a": 9.465, "b": 4.485, "c": 18.322}, "sites": [["Sr", "4c", 0.0751, 0.25, 0.2132], ["Sr", "4c", 0.2523, 0.25, 0.9608], ["Zn", "4c", 0.1364, 0.25, 0.6366], ["Te", "4c", 0.005, 0.25, 0.4005], ["Te", "4c", 0.1905, 0.25, 0.7781], ["Te", "4c", 0.3823, 0.25, 0.5702]], "relaxed_in": "r²SCAN+rVV10", "starting_structure": "a calculated one from the Alexandria database"}, "ground_state": {"method": "r²SCAN+rVV10", "program": "dft", "energy_above_hull_meV_per_atom": 68, "magnetic_order": "none"}, "notes_on_the_results": {"notes": ["Every transition is moved up by 0.37 eV, which makes the least direct gap 2.16 eV, as in HSE06. That is also its band gap.", "The transition across r²SCAN+rVV10's least direct gap, at Γ, is forbidden or nearly so: its Kane energy 2|p|²/m is under 0.01 eV. The first transition at that point whose mean Kane energy is 1 eV or more lies 0.19 eV higher.", "The polarisations' onsets lie close together: their spread, from where one reaches 1 per μm to where all do, is 0.08 eV.", "Up to 9 eV, the mean ε₂, smoothed by 0.1 eV, has a peak of 13 at 5.3 eV.", "The mean index rises by 0.2432 from 656 to 486 nm, for an Abbe number of 7.5, which doesn't count, since the crystal absorbs at or near those wavelengths.", "Sunlight (AM1.5G) offers 11.4 mA/cm² above the band gap of 2.16 eV, of which a film 500 nm thick on a mirror, with no reflection at its front, absorbs 7.4. With only the radiative loss of a perfect absorber with that gap, a film's efficiency would be 12.6%.", "Spin–orbit coupling, which is left out, narrows the least direct gap by 0.25 eV, and may move the onsets by as much. The absorption at 589 nm could then be much stronger.", "The remaining notes are on the crystal's structure and ground state.", "The ground state's band edges weren't searched for again with spin–orbit coupling, so its gap with that may be too wide."]}, "run_times": {"this_property": ["HSE06 single point with band energies (24 atoms, 18 k-points, bands at 3 k-points): 71 s on 32 vCPUs (Intel Xeon).", "r²SCAN+rVV10 single point with independent-particle optics (24 atoms, 30 k-points, 334 bands, k·p interpolation between the k-points): 1.8 min on 16 vCPUs (Intel Xeon).", "r²SCAN+rVV10 single point with independent-particle optics (24 atoms, 30 k-points, 1 k-point for the optics, 87 empty bands): 70 s on 16 vCPUs (Intel Xeon).", "Together these used 85 vCPU-minutes."]}}